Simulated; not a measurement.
{"material": "amorphous Si₈₅B₁₅ oxynitride with 77% N", "family": "silicate glasses and oxynitrides", "design": {"base": "Si", "second": "B", "second_percent": 15, "third": null, "third_percent": 0, "fourth": null, "fourth_percent": 0, "nitrogen": 77}, "nominal_atomic_percent": {"B": 6.28, "N": 44.78, "O": 13.38, "Si": 35.57}, "method": "One cell of this glass, which learned potentials quenched from the melt and DFT then relaxed. One cell's values scatter about the glass's. Springs kept the hot anions from pairing. So fast a quench leaves more disorder than a real glass has, and the composition may really crystallise or unmix. VASP then calculated the cells in r²SCAN+rVV10 at one k-point, without spin. A cell counts as relaxed if no force is over 0.15 eV/Å. A learned potential proposes how the ions follow a strain or a field, and directions in which it slides are pinned. That can leave one cell's modulus a fifth too high. The moduli are Voigt's averages, an upper bound. Neighbours are counted within 1.32 times the cation's usual distance to its three nearest anions, and their means are over the cations. The mean bond length averages each kind of bond's median. The formation energy is from the elements' crystals and molecules, whose runs had their own cutoff and k-meshes, with no correction. The electrons' responses are plain r²SCAN's. The spectrum is of independent electrons on a finer mesh, with the empty bands raised by HSE06's shift. Tauc's line is fitted where α is 30,000 to 200,000 per cm, and no gap is given where it ends well below the cells' lowest transitions. The index is at 633 nm, from ε∞ in a finite field, with that spectrum's dispersion.", "check_against_measurements": {"summary": "Against measurements on dense films and bulk glasses of oxides and oxynitrides, this method's mean error, and its root-mean-square error in a change, were: density 1% low and 5% (45 cases); Young's modulus 18% low and 21% (29 cases); index 1% high and 3% (34 cases); dielectric constant κ 3% low and 37% (76 cases); Tauc gap 13% low and 23% (31 cases, and 1 with no value). Over amorphous materials of all sorts, they were 1% high and 2% for 50 bond lengths, and 1% high and 13% for 53 coordination numbers. No formation energy or thermal conductivity was compared.", "properties": {"density": {"bar": "met", "least_change_taken_as_resolved": "12%"}, "Young's modulus": {"bar": "missed, with an error in a change of 21% (23% among films), against a bar of 11% and 64% for predicting no change", "least_change_taken_as_resolved": "26%"}, "refractive index": {"bar": "missed, with an error in a change of 4.1% among films, against a bar of 3.5% and 19% for predicting no change", "least_change_taken_as_resolved": "7%"}, "dielectric constant κ": {"bar": "missed, with an error in a change of 37% (45% among films), against a bar of 15% and 90% for predicting no change", "least_change_taken_as_resolved": "45%"}, "Tauc gap": {"bar": "missed, with an error in a change of 23%, against a bar of 9% and 39% for predicting no change", "least_change_taken_as_resolved": "26%"}, "mean bond length": {"bar": "missed, with an error in a change of 2.7% among films, against a bar of 2% and 22% for predicting no change", "least_change_taken_as_resolved": "4%"}, "mean coordination number": {"bar": "missed, with an error in a change of 13% (15% among films), against a bar of 10% and 69% for predicting no change", "least_change_taken_as_resolved": "17%"}}}, "caution": "Some of these results are doubtful; see the notes after them.", "atoms_in_the_cell": {"B": 6, "N": 44, "O": 13, "Si": 35}, "density_g_per_cm3": 2.687, "youngs_modulus_gpa": 173.656, "mean_coordination": 3.829, "mean_bond_length_angstrom": 1.69, "formation_energy_ev_per_atom": -1.368, "static_dielectric_constant": 6.33, "refractive_index": 1.868, "tauc_gap_ev": 4.656, "bulk_modulus_gpa": 106.011, "shear_modulus_gpa": 70.765, "electronic_dielectric_constant": 3.402, "hse06_gap_between_levels_at_gamma_ev": 4.154, "failures": [], "structure_from_the_learned_potential": {"cubic_cell_side_angstrom": 10.516, "positions_angstrom": {"B": [[7.84, 6.01, 7.226], [6.24, 1.982, 7.132], [5.96, 0.308, 2.867], [3.951, 2.008, 0.918], [10.06, 4.757, 2.662], [1.172, 9.196, 2.782]], "N": [[0.444, 7.288, 8.399], [4.177, 8.906, 0.013], [3.984, 10.347, 7.948], [6.588, 0.576, 6.763], [4.49, 2.884, 4.039], [5.195, 6.578, 10.175], [8.822, 5.031, 1.998], [2.782, 5.286, 3.472], [3.371, 7.21, 7.884], [7.592, 2.909, 1.121], [1.448, 7.758, 3.149], [4.586, 10.461, 3.271], [6.173, 3.139, 6.206], [1.73, 10.453, 9.61], [1.478, 1.037, 6.928], [0.526, 3.666, 2.467], [8.655, 8.772, 2.956], [2.934, 2.396, 8.674], [2.106, 3.482, 5.065], [9.728, 5.127, 9.955], [9.142, 6.113, 7.289], [6.586, 1.411, 3.535], [1.565, 9.737, 1.474], [5.721, 1.929, 8.452], [6.531, 5.862, 7.452], [4.203, 0.671, 0.521], [4.7, 3.096, 0.299], [9.916, 7.722, 5.309], [3.639, 7.831, 4.797], [7.021, 4.674, 10.096], [4.83, 4.431, 8.414], [6.642, 10.279, 1.672], [9.237, 9.976, 0.249], [8.874, 10.362, 5.255], [5.926, 5.054, 2.018], [10.48, 2.049, 5.217], [4.327, 7.514, 2.415], [2.877, 2.142, 1.935], [0.347, 9.935, 3.737], [4.262, 5.294, 5.788], [10.496, 5.415, 3.899], [9.056, 1.073, 2.709], [1.515, 6.566, 5.897], [6.547, 9.866, 9.449]], "O": [[7.409, 3.607, 3.788], [2.491, 6.936, 10.171], [1.622, 3.672, 0.029], [2.526, 0.921, 4.421], [0.29, 3.048, 8.134], [8.622, 9.493, 7.863], [9.009, 1.429, 7.442], [6.233, 8.63, 4.103], [6.806, 7.504, 1.653], [8.436, 7.628, 9.571], [7.443, 6.366, 3.934], [1.93, 4.974, 8.351], [0.341, 1.583, 0.736]], "Si": [[7.811, 2.206, 2.617], [7.292, 7.824, 3.173], [8.541, 4.463, 0.353], [3.611, 1.432, 3.359], [5.436, 6.647, 1.392], [3.581, 4.249, 4.621], [5.408, 4.617, 6.836], [4.501, 2.911, 9.081], [5.513, 10.031, 0.305], [1.642, 3.509, 8.932], [6.082, 2.695, 4.541], [2.996, 6.978, 3.315], [7.394, 5.097, 2.932], [5.96, 5.497, 9.122], [3.915, 7.546, 9.572], [8.438, 10.127, 1.823], [0.457, 0.014, 0.307], [8.227, 0.151, 6.779], [1.949, 6.538, 8.694], [0.039, 7.013, 6.749], [9.532, 9.058, 4.422], [1.328, 4.363, 3.816], [5.57, 0.193, 8.16], [10.486, 1.886, 7.047], [9.546, 6.489, 9.083], [8.209, 9.263, 9.435], [9.901, 0.813, 4.208], [1.336, 2.733, 1.302], [6.143, 3.807, 0.791], [3.262, 6.848, 6.179], [2.601, 0.704, 8.243], [4.651, 8.732, 3.742], [0.616, 6.898, 4.403], [2.884, 9.987, 0.333], [1.684, 1.851, 5.414]]}}, "structure_relaxed_by_dft": {"cubic_cell_side_angstrom": 10.498, "positions_angstrom": {"B": [[7.83, 6.02, 7.179], [6.233, 1.99, 7.121], [5.955, 0.303, 2.866], [3.937, 2.012, 0.915], [10.036, 4.75, 2.666], [1.162, 9.183, 2.784]], "N": [[0.441, 7.287, 8.401], [4.163, 8.895, 0.002], [3.965, 10.318, 7.894], [6.57, 0.581, 6.737], [4.488, 2.876, 4.045], [5.197, 6.566, 10.167], [8.813, 5.045, 1.991], [2.778, 5.277, 3.47], [3.362, 7.2, 7.89], [7.587, 2.919, 1.114], [1.443, 7.745, 3.148], [4.587, 10.447, 3.285], [6.184, 3.149, 6.2], [1.733, 10.423, 9.587], [1.449, 1.023, 6.914], [0.513, 3.642, 2.477], [8.663, 8.749, 2.94], [2.919, 2.386, 8.649], [2.11, 3.484, 5.07], [9.737, 5.107, 9.95], [9.133, 6.091, 7.28], [6.583, 1.41, 3.522], [1.55, 9.719, 1.469], [5.692, 1.917, 8.431], [6.522, 5.887, 7.43], [4.207, 0.676, 0.536], [4.678, 3.102, 0.297], [9.89, 7.717, 5.315], [3.64, 7.822, 4.794], [7.016, 4.65, 10.055], [4.824, 4.432, 8.394], [6.631, 10.26, 1.667], [9.217, 9.95, 0.222], [8.856, 10.356, 5.238], [5.926, 5.045, 2.02], [10.448, 2.062, 5.216], [4.336, 7.501, 2.418], [2.865, 2.133, 1.936], [0.352, 9.926, 3.746], [4.26, 5.304, 5.777], [10.479, 5.399, 3.906], [9.047, 1.067, 2.683], [1.512, 6.587, 5.9], [6.526, 9.832, 9.416]], "O": [[7.416, 3.601, 3.782], [2.488, 6.891, 10.181], [1.635, 3.677, 0.033], [2.505, 0.932, 4.421], [0.276, 3.034, 8.135], [8.584, 9.441, 7.818], [8.986, 1.408, 7.447], [6.242, 8.616, 4.1], [6.812, 7.485, 1.656], [8.403, 7.591, 9.543], [7.437, 6.348, 3.949], [1.914, 4.968, 8.318], [0.338, 1.588, 0.711]], "Si": [[7.802, 2.191, 2.595], [7.303, 7.803, 3.174], [8.528, 4.455, 0.349], [3.604, 1.43, 3.366], [5.438, 6.633, 1.398], [3.585, 4.249, 4.614], [5.408, 4.625, 6.821], [4.484, 2.913, 9.064], [5.501, 10.01, 0.299], [1.634, 3.505, 8.918], [6.084, 2.683, 4.54], [2.993, 6.967, 3.301], [7.394, 5.088, 2.929], [5.957, 5.496, 9.1], [3.907, 7.518, 9.574], [8.426, 10.101, 1.808], [0.455, 0.015, 0.291], [8.203, 0.141, 6.756], [1.939, 6.527, 8.695], [0.035, 7.013, 6.753], [9.518, 9.048, 4.419], [1.325, 4.347, 3.814], [5.548, 0.189, 8.13], [10.449, 1.888, 7.034], [9.535, 6.464, 9.075], [8.184, 9.23, 9.4], [9.881, 0.825, 4.192], [1.337, 2.732, 1.304], [6.127, 3.803, 0.781], [3.256, 6.85, 6.178], [2.587, 0.688, 8.212], [4.654, 8.724, 3.748], [0.608, 6.889, 4.405], [2.878, 9.972, 0.344], [1.67, 1.859, 5.418]]}}, "notes_on_the_results": {"known_limit": "Over the 6 cells of amorphous Si₈₅B₁₅ oxynitride with 77% N, 2 of the 37 B atoms have only two neighbours. The learned potential's fast quench often leaves such atoms, so boron's coordination here, and the properties that depend on it, needn't be a real glass's."}, "run_times": ["melt and quench on the learned potential PET-MAD-S 1.6 (with VASP's single points, to correct its pressure), 6 runs (98 to 103 atoms): 2,862 to 6,279 s each on 4 vCPUs (AMD EPYC, Intel Xeon).", "r²SCAN+rVV10 relaxation in VASP, 6 runs (98 to 103 atoms): 159 to 331 s each on 16 vCPUs (AMD EPYC, Intel Xeon).", "r²SCAN response to a field in VASP, 4 runs (98 atoms): 472 to 1,014 s each on 16 vCPUs (AMD EPYC, Intel Xeon).", "r²SCAN+rVV10 force constants in VASP, 4 runs (98 atoms): 480 to 692 s each on 16 vCPUs (AMD EPYC, Intel Xeon).", "r²SCAN+rVV10 elastic constants in VASP, 6 runs (98 to 103 atoms): 456 to 1,179 s each on 16 vCPUs (AMD EPYC, Intel Xeon).", "HSE06 levels in VASP, 4 runs (98 atoms): 67 to 110 s each on 16 vCPUs (AMD EPYC, Intel Xeon).", "r²SCAN optical spectrum in VASP, 4 runs (98 atoms): 317 to 576 s each on 16 vCPUs (AMD EPYC, Intel Xeon)."]}